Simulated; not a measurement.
{"material": "amorphous Hf₅₆Zr₄₄ oxide", "nominal_atomic_percent": {"Hf": 18.67, "O": 66.67, "Zr": 14.67}, "how_its_cells_were_made": "The learned potential PET-MAD-S 1.6 cooled 6 melts of about 102 atoms (starting temperature 4000 to 4400 K) at 89 to 98 K/ps, with its pressure corrected to DFT's, to 45% of their starting temperature, and then to 300 K in a few ps. VASP, in r²SCAN+rVV10 without spin, then relaxed each glass's atoms and volume at 0 K. Springs kept the hot anions from pairing. So fast a quench leaves more disorder than a real glass has, and the composition may really crystallise or unmix.", "cell": "Number 4 of 6. One cell's values scatter about the glass's.", "atoms_in_the_cell": {"Hf": 19, "O": 68, "Zr": 15}, "structure": {"method": "A learned potential's quench, last relaxed in r²SCAN+rVV10 by our DFT code.", "cubic_cell_side_angstrom": 10.833, "positions_angstrom": {"Hf": [[2.98, 6.56, 7.19], [5.07, 6.51, 4.29], [3.74, 3.94, 8.87], [3.9, 0.85, 1.78], [9.1, 3.86, 7.53], [4.15, 6.83, 10.3], [4.13, 0.7, 7.97], [1.18, 6.37, 1.39], [5.63, 3.33, 6.24], [6.88, 3.27, 9.77], [6.45, 3.55, 3.02], [9.56, 0.92, 10.03], [1.17, 9.91, 7.26], [9.6, 6.22, 10.06], [1.71, 2.22, 10.75], [6.14, 9.39, 10.41], [9.23, 3.42, 1.35], [1.74, 2.72, 6.72], [10.15, 2.72, 4.65]], "O": [[7.35, 9.25, 1.71], [5.95, 1.41, 6.88], [6.93, 3.96, 7.66], [5.69, 0.14, 0.79], [10.26, 8.83, 6.49], [4.02, 8.81, 10.73], [10.58, 5.17, 8.45], [2.18, 0.77, 6.81], [3.58, 5.1, 4.19], [7.96, 2.32, 2.7], [5.39, 5.07, 9.71], [3.15, 6.11, 1.05], [5.39, 10.11, 8.7], [7.23, 4.22, 0.78], [2.3, 2.13, 1.91], [3.24, 0.78, 10.68], [8.3, 4.83, 2.82], [7.6, 0.06, 3.79], [10.03, 9.5, 3.1], [1.75, 9.46, 5.21], [10.49, 2.56, 2.61], [4.43, 10.29, 6.27], [1.58, 7.89, 7.83], [6.06, 7.35, 0.07], [5.93, 9.04, 4.68], [3.97, 7.65, 5.75], [10.29, 4.87, 4.63], [7.14, 8.03, 8.43], [8.07, 5.17, 9.37], [8.04, 10.25, 9.79], [8.41, 3.43, 5.57], [8.71, 7.04, 0.77], [8.57, 2.38, 8.78], [1.38, 3.09, 4.77], [6.31, 4.74, 4.74], [10.56, 2.69, 6.79], [4.06, 7.83, 3.15], [10.52, 5.15, 0.68], [6.95, 6.96, 3.37], [8.75, 5.86, 6.8], [3.15, 3.72, 0.03], [5.35, 5.24, 2.33], [9.13, 7.49, 4.57], [4.69, 7.38, 8.28], [9.8, 7.77, 8.8], [2.03, 2.72, 8.81], [1.59, 4.65, 2.48], [2.22, 10.27, 2.12], [7.4, 9.93, 6.55], [2.85, 5.79, 9.11], [2.55, 10.11, 8.73], [1.14, 7.92, 0.11], [0.99, 7.09, 3.18], [0.69, 0.36, 10.78], [7.9, 1.96, 0.2], [4.92, 2.63, 2.03], [1.14, 6.82, 5.65], [9.46, 0.37, 1.26], [5.81, 2.3, 4.49], [4.52, 0.16, 3.61], [2.07, 4.79, 6.69], [4.7, 5.05, 7.17], [5.13, 2.4, 9.26], [3.83, 2.7, 7.02], [10.49, 2.66, 10.71], [6.41, 6.85, 6.11], [10.34, 10.69, 8.36], [10.72, 0.8, 4.43]], "Zr": [[0.16, 8.42, 4.45], [1.51, 5.15, 4.48], [7.08, 6.22, 1.43], [2.14, 9.68, 10.7], [3.63, 9.3, 4.31], [0.26, 0.45, 2.54], [3.48, 4.22, 1.97], [6.48, 6.02, 8.04], [10.64, 6.77, 7.2], [7.52, 0.52, 1.74], [8.29, 5.62, 4.76], [6.09, 0.35, 5.14], [8.71, 9.38, 7.98], [5.7, 8.7, 6.9], [7.84, 8.86, 3.59]]}}, "density": {"method": "The volume that VASP's r²SCAN+rVV10 gave after the learned potential's quench.", "known_error": "It was 4% from the measured density (root mean square) in 45 oxide glasses and dense films.", "g_per_cm3": 7.64}, "thermal_conductivity": {"method": "Calculated by the harmonic theory of Allen and Feldman, in r²SCAN+rVV10 without spin, by our plane-wave PAW DFT code. That relaxed the cell's atoms again at its volume, to 0.003 eV/Å, and found its force constants by perturbation theory, at 500 eV and Γ. They were interpolated to 4×4×4 wavevectors, with the long-ranged forces of the Born charges. A mode's diffusivity sums its couplings to the others by the heat flux, and we gave that sum's delta function a Gaussian's standard deviation of 1.1 meV, which is four spacings of the lower half of the modes. The modes have Bose–Einstein statistics, and the structure is frozen at every temperature. Anharmonicity, the long free paths of sound waves, any electrons' heat and a film's interfaces are left out.", "known_error": "It usually reads low, and it failed its check on films. For about 55 bulk oxide glasses at room temperature, it gave a median 0.8 of the measured value, and 0.65 to 1.1 for eight in ten. About a quarter of those were measured as diffusivities, which we multiplied by our own heat capacities. For 19 oxide and nitride films the median was 0.8 too, but that range was 0.5 to 1.6, and it predicted the changes between one laboratory's films no better than assuming none. In–Zn and In–Ga–Zn oxides read 0.45 to 0.75, and no oxide of Hf or Zr could be checked. Other temperatures are nearly unchecked, and the cold values can be much lower still, as Si₃N₄'s was at 100 K.", "cautions": ["Some of these results are doubtful; see the notes after them."], "at_300_k_w_per_m_k": 0.878, "along_x_y_and_z_at_300_k_w_per_m_k": [0.862, 0.918, 0.852], "by_temperature_w_per_m_k": {"100 K": 0.418, "150 K": 0.589, "200 K": 0.718, "250 K": 0.811, "300 K": 0.878, "400 K": 0.96, "500 K": 1.0, "600 K": 1.03}, "notes_on_the_results": {"cautions": ["In this cell, some interpolated modes away from Γ are imaginary, and are left out."]}}, "dielectric_response": {"method": "Perturbation theory in r²SCAN+rVV10 by our DFT code, on a shifted 2×2×2 mesh, with the ions' part from the harmonic modes at Γ. One soft mode can dominate that part in a cell.", "known_error": "These weren't themselves checked against measurements. In 356 oxide cells both constants were a median 2% above those of a method in VASP, whose static constant erred by about 25% against measured oxides. That one was 1.6 to 1.8 times too high for five of nine films with much La or Zr, and only 0.4 to 0.6 of the four highest measured constants, those of Nb₂O₅, SrTa₂O₆, LaLuO₃ and a bismuth borate.", "electronic_dielectric_constant": 4.49, "static_dielectric_constant": 27.8, "mean_born_charges_e": {"Hf": 5.01, "O": -2.51, "Zr": 5.04}}, "run_times": ["r²SCAN+rVV10 relaxation, perturbation theory with a field and Allen–Feldman sums in our DFT code (102 atoms): 853 s on 16 vCPUs (AMD EPYC)."]}